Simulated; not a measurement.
{"formula": "Ca2Au9Zn3", "space_group": "C222", "property": "Mössbauer parameters", "of": {"nucleus": "197Au"}, "method": {"name": "r²SCAN", "program": "dft", "known_error": "Those of linear gold(I) were 11 to 38% too small, and those of square-planar gold(III) up to 1.9 mm/s off, most of all where the measured one is near zero."}, "notes": ["Spin–orbit coupling is left out, which can move the gradients at and beside Au. In our tests it moved some heavy elements' by next to nothing, and Bi's in Bi₂Se₃ by over half.", "The line was fitted to shifts from −1.47 to +2.45 mm/s, so one outside that range may be further off."], "caution": "Some of these results are doubtful; see the notes after them.", "values": {"sites": {"Au1": {"isomer_shift_mm_per_s": null, "quadrupole_splitting_mm_per_s": 0.37, "Vzz_1e21_V_per_m2": 3.39, "asymmetry": 0.5, "Vzz_axis": "along c"}, "Au2": {"isomer_shift_mm_per_s": null, "quadrupole_splitting_mm_per_s": 1.76, "Vzz_1e21_V_per_m2": 16.0, "asymmetry": 0.47, "Vzz_axis": "along c (towards a neighbouring Ca)"}, "Au3": {"isomer_shift_mm_per_s": null, "quadrupole_splitting_mm_per_s": -1.98, "Vzz_1e21_V_per_m2": -17.1, "asymmetry": 0.77, "Vzz_axis": "at 49° to its shortest bond (to Au)"}, "Au4": {"isomer_shift_mm_per_s": null, "quadrupole_splitting_mm_per_s": 1.69, "Vzz_1e21_V_per_m2": 15.7, "asymmetry": 0.32, "Vzz_axis": "along b (towards a neighbouring Ca)"}}}, "structure": {"cell": {"a": 5.301, "b": 9.914, "c": 9.905}, "sites": [["Ca", "4k", 0.25, 0.25, 0.2434], ["Au", "2a", 0, 0, 0], ["Au", "4k", 0.25, 0.25, 0.5425], ["Au", "4k", 0.25, 0.25, 0.9412], ["Au", "8l", 0.2475, 0.4498, 0.7405], ["Zn", "2b", 0, 0.5, 0], ["Zn", "2c", 0.5, 0, 0.5], ["Zn", "2d", 0, 0, 0.5]], "relaxed_in": "r²SCAN", "starting_structure": "a calculated one from the Materials Project"}, "ground_state": {"method": "r²SCAN", "program": "dft", "energy_above_hull_meV_per_atom": 7, "magnetic_order": "none"}, "notes_on_the_results": {"notes": ["The parameters are for atoms at rest. Velocities are for the γ ray of 77.3 keV. The splitting has the sign of eQVzz, for the ground level's tabulated quadrupole moment Q of +547 mb (Stone, IAEA, INDC(NDS)-0833, 2021). A site's number counts its element's sites in the structure's order.", "At Au1 the isomer shift comes out as +0.41 mm/s.", "At Au1, a coarser mesh of k-points changes the quadrupole splitting by 0.05 mm/s.", "At Au2 the isomer shift comes out as +3.08 mm/s.", "At Au3 the isomer shift comes out as +2.75 mm/s.", "At Au4 the isomer shift comes out as +2.88 mm/s.", "By Löwdin's projections in the DFT code, Au2's d orbitals hold 9.76 electrons, and dxy + dx²−y² − (dxz + dyz)/2 − dz² is 0.00, with z along the axis of Vzz; Au3's d orbitals hold 9.76 electrons, and dxy + dx²−y² − (dxz + dyz)/2 − dz² is +0.01, with z along the axis of Vzz; Au4's d orbitals hold 9.76 electrons, and dxy + dx²−y² − (dxz + dyz)/2 − dz² is 0.00, with z along the axis of Vzz. These counts move charge from anions to cations, so they compare only between sites with like neighbours, and to about 0.03 electron. A positive imbalance makes Vzz more positive, but uneven p orbitals, which aren't counted, often outweigh it.", "The isomer shift is against a source in Pt, from the density at the nucleus by a straight line that is fitted to the measured shifts of 12 sites. It misses those by nearly a fifth of their range, so the shift isn't given as a value.", "The remaining notes are on the crystal's structure and ground state.", "The crystal lies 7 meV per atom above another structure of this formula, one from Alexandria in space group C2/c."]}, "run_times": {"this_property": ["r²SCAN single point with electric field gradients (14 atoms, 800 k-points): 5.7 min on 4 vCPUs (Intel Xeon).", "r²SCAN single point with electric field gradients on a coarser k-mesh as a check (14 atoms, 384 k-points): 4.2 min on 4 vCPUs (Intel Xeon).", "r²SCAN single point (14 atoms, 384 k-points): 34 s on 16 vCPUs (AMD EPYC).", "Together these used 48 vCPU-minutes."]}}